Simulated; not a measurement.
{"formula": "C11H15LaO10", "space_group": "P-1", "property": "relaxed structure and formation energy", "method": {"name": "r²SCAN+rVV10", "program": "dft", "known_error": "On molecular and organic crystals with hydrogen in our tests, none with a Hubbard U, it put 14 formation energies 0.1 eV per atom below their measured enthalpies, and made volumes 5% too small, on average. Its competing phases and elements may have used any of our builds. Put on one zero, their energies agreed within 0.13 meV per atom in nine of ten, but about one magnetic run in fifty ended in another state."}, "notes": ["The hull is built from a list of measured and predicted phases of these elements, in the same method. Most of those were relaxed by a learned potential and then loosely by DFT, which in a few left the potential's cell as it was.", "The formation energy leaves out zero-point energy, which matters with so much hydrogen.", "The cohesive energy is relative to free atoms, and not to free molecules.", "An organic compound can lie far above the hull and still keep, since its bonds change only over high barriers.", "The groups are judged by their atoms' distances, and leave out bonds to metals.", "A label such as H1 counts that element's sites, in the structure's order.", "The formation energy is relative to double hcp La, H₂ molecules, graphite and O₂ molecules.", "Our list of phases has no other structure of this formula, so none was compared.", "In a crystal of molecules, the gap in r²SCAN+rVV10 was typically 35 to 45% narrower than by G₀W₀ in our tests."], "structure": {"cell": {"a": 8.119, "b": 9.237, "c": 10.849, "alpha": 105.73, "beta": 99.37, "gamma": 110.51}, "sites": [["La", "2i", 0.1615, 0.2533, 0.0887], ["H", "2i", 0.0014, 0.7701, 0.2279], ["H", "2i", 0.0123, 0.7478, 0.526], ["H", "2i", 0.1624, 0.5962, 0.2715], ["H", "2i", 0.1873, 0.5607, 0.9941], ["H", "2i", 0.1637, 0.4664, 0.6908], ["H", "2i", 0.2098, 0.6754, 0.7224], ["H", "2i", 0.2395, 0.561, 0.5743], ["H", "2i", 0.3021, 0.0466, 0.323], ["H", "2i", 0.3234, 0.5038, 0.9359], ["H", "2i", 0.333, 0.5746, 0.3424], ["H", "2i", 0.3427, 0.2672, 0.7355], ["H", "2i", 0.4408, 0.8753, 0.2059], ["H", "2i", 0.4523, 0.3212, 0.4423], ["H", "2i", 0.4951, 0.846, 0.0539], ["H", "2i", 0.5244, 0.0476, 0.1546], ["C", "2i", 0.1081, 0.865, 0.528], ["C", "2i", 0.1053, 0.9931, 0.761], ["C", "2i", 0.1523, 0.8829, 0.413], ["C", "2i", 0.1759, 1.0048, 0.6435], ["C", "2i", 0.2448, 0.8735, 0.051], ["C", "2i", 0.2705, 0.0343, 0.4137], ["C", "2i", 0.2538, 0.5783, 0.6795], ["C", "2i", 0.2933, 0.1584, 0.6461], ["C", "2i", 0.3415, 0.1723, 0.5313], ["C", "2i", 0.4393, 0.9155, 0.1199], ["C", "2i", 0.4482, 0.6284, 0.7544], ["O", "2i", 0.0213, 0.8529, 0.766], ["O", "2i", 0.0739, 0.7473, 0.2958], ["O", "2i", 0.134, 0.7228, 0.9939], ["O", "2i", 0.1305, 0.1291, 0.8481], ["O", "2i", 0.19, 0.9865, 0.0523], ["O", "2i", 0.2262, 0.4693, 0.9786], ["O", "2i", 0.2169, 0.5171, 0.2708], ["O", "2i", 0.4216, 0.3087, 0.2925], ["O", "2i", 0.4544, 0.3235, 0.5358], ["O", "2i", 0.4859, 0.6131, 0.8671]], "relaxed_in": "r²SCAN+rVV10", "before_relaxation": {"source": "a measured one from the Crystallography Open Database", "space_group": "P-1", "cell": {"a": 8.545, "b": 9.182, "c": 10.91, "alpha": 103.65, "beta": 101.3, "gamma": 110.92}, "sites": [["La", "2i", 0.1662, 0.2507, 0.0867], ["H", "2i", 0.002, 0.741, 0.25], ["H", "2i", 0.0167, 0.7566, 0.5361], ["H", "2i", 0.177, 0.581, 0.27], ["H", "2i", 0.198, 0.541, 0.988], ["H", "2i", 0.2095, 0.4788, 0.6464], ["H", "2i", 0.2223, 0.6467, 0.735], ["H", "2i", 0.277, 0.6372, 0.6053], ["H", "2i", 0.2907, 0.0248, 0.3439], ["H", "2i", 0.303, 0.499, 0.931], ["H", "2i", 0.315, 0.563, 0.317], ["H", "2i", 0.3381, 0.2407, 0.7243], ["H", "2i", 0.4158, 0.8373, 0.1766], ["H", "2i", 0.449, 0.313, 0.461], ["H", "2i", 0.463, 0.8754, 0.0524], ["H", "2i", 0.4704, 0.0168, 0.17], ["C", "2i", 0.0946, 0.8573, 0.5353], ["C", "2i", 0.107, 0.991, 0.7674], ["C", "2i", 0.1397, 0.8712, 0.4218], ["C", "2i", 0.1687, 0.9979, 0.6479], ["C", "2i", 0.2205, 0.8599, 0.054], ["C", "2i", 0.2597, 0.0185, 0.4202], ["C", "2i", 0.2758, 0.5968, 0.6788], ["C", "2i", 0.2886, 0.1478, 0.6483], ["C", "2i", 0.3335, 0.1573, 0.5342], ["C", "2i", 0.4093, 0.901, 0.1191], ["C", "2i", 0.4604, 0.6398, 0.7563], ["O", "2i", 0.0093, 0.8535, 0.7703], ["O", "2i", 0.0621, 0.7315, 0.3079], ["O", "2i", 0.1143, 0.7106, 0.9936], ["O", "2i", 0.1548, 0.1276, 0.8567], ["O", "2i", 0.1679, 0.9726, 0.0621], ["O", "2i", 0.227, 0.4654, 0.968], ["O", "2i", 0.2293, 0.521, 0.261], ["O", "2i", 0.416, 0.3031, 0.2907], ["O", "2i", 0.4507, 0.3074, 0.5372], ["O", "2i", 0.4937, 0.621, 0.8678]]}}, "values": {"formation_energy_eV_per_atom": -0.874, "energy_above_hull_meV_per_atom": 116, "cohesive_energy_eV_per_atom": 5.0, "band_gap_eV": 3.18, "gap_is_direct": true, "least_direct_gap_eV": 3.18, "density_g_per_cm3": 2.11, "volume_Å3_per_atom": 9.5, "magnetic_order": "none", "covalent_groups_of_non_metals_per_formula_unit": {"C7H5O4": 1, "H2O": 2, "C2H3O2": 2}, "dimensions_of_bonding": 0, "is_polar": false, "nearest_neighbours_Å": {"H–O": 0.98, "H–C": 1.08, "C–O": 1.26, "C–C": 1.39, "La–O": 2.48}, "neighbours": {"La": "9 O at 2.48 to 2.78 Å", "H1, H3 and H9": "1 O at 0.98 Å, facing 1 O at 1.76 to 1.88 Å (O–H···O 160 to 172°)", "H2, H5, H6, H7, H8, H11, H12, H14 and H15": "1 C at 1.08 to 1.10 Å", "H4, H10 and H13": "1 O at 0.98 to 1.01 Å, facing 1 O at 1.57 to 1.75 Å (O–H···O 169 to 177°)", "C1, C6 and C8": "1 H at 1.08 Å and 2 C at 1.39 to 1.40 Å (C–C–C 119°)", "C2, C5 and C11": "2 O at 1.26 to 1.28 Å (119 to 124° apart) and 1 C at 1.49 to 1.50 Å", "C3 and C9": "1 O at 1.36 to 1.38 Å and 2 C at 1.39 to 1.40 Å", "C4": "3 C (2 at 1.39 and 1 at 1.50 Å)", "C7 and C10": "3 H at 1.09 to 1.10 Å and 1 C at 1.49 Å", "O1, O3, O4, O8 and O10": "1 C at 1.26 to 1.28 Å and 1 La at 2.48 to 2.59 Å", "O2 and O9": "1 H at 0.98 to 1.01 Å and 1 C at 1.36 to 1.38 Å", "O5": "1 C at 1.27 Å and 2 La at 2.49 and 2.78 Å", "O6 and O7": "2 H at 0.98 Å (103 to 107° apart) and 1 La at 2.52 to 2.54 Å"}, "shortest_distances_of_other_pairs_Å": {"La–C": 2.99}, "lowest_mixture_of_other_formulas": [{"formula": "H2O", "space_group": "R-3", "share_of_atoms": 0.527, "formation_energy_eV_per_atom": -1.067, "structure_is_from": "the Materials Project"}, {"formula": "C", "share_of_atoms": 0.284}, {"formula": "La(OH)3", "space_group": "P6_3/m", "share_of_atoms": 0.095, "formation_energy_eV_per_atom": -2.125, "structure_is_from": "the Materials Project"}, {"formula": "La(CO3)(OH)", "space_group": "P2_12_12_1", "share_of_atoms": 0.095, "formation_energy_eV_per_atom": -2.398, "structure_is_by_analogy": true}], "energy_above_that_mixture_meV_per_atom": 116}, "measured": ["The calculation began from the structure of COD 4350452 (Dan et al., Inorganic chemistry, 2006, doi:10.1021/ic060917k)."], "notes_on_the_results": {"notes": ["DFT reaches this structure both by itself and after a learned potential has taken the relaxation's first steps. No distortion of lower symmetry was looked for, except any that an order of spins or orbitals brings, so the crystal may be unstable against one.", "Through its 9 O, La shares an edge with 1 La. That count leaves out C.", "The strongest bonds, judged by their lengths, form separate La₂H₃₀C₂₂O₂₀ groups, and the shortest contact between those is H–O at 1.57 Å. Between atoms other than H it is O–O at 2.57 Å.", "No moments survive from a start with parallel spins.", "The band gap is direct, at the zone-boundary point k = (0.5, −0.5, 0). The valence bands are as high at the zone-boundary point k = (0.5, −0.5, 0.5), to within 0.01 eV. Here k is in the reciprocal axes of the conventional cell."]}, "run_times": {"relaxation_and_ground_state": ["The learned potential PET-MAD, first guess at the structure, which DFT may not use (74 atoms): 62 s on 4 vCPUs (AMD EPYC).", "r²SCAN+rVV10 single point, 2 runs (74 atoms, spin-polarised): 11 s (12 k-points) and 14 s (18 k-points) on 16 vCPUs (AMD EPYC).", "r²SCAN+rVV10 relaxation, 5 runs (74 atoms): from 10 s (18 k-points, 2 steps) to 81 s (18 k-points, 15 steps) on 16 vCPUs, summing to 2.8 min.", "r²SCAN+rVV10 single point with band energies, 3 runs (74 atoms, 18 k-points): from 10 s (bands at 15 k-points) to 36 s (bands at 46 k-points) on 16 vCPUs, summing to 71 s.", "Together these used 75 vCPU-minutes."]}}